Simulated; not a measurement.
{"material": "amorphous SiO₂/largely crystalline HfO₂ with an oxide layer of 50% Dy and 50% Pr", "family": "dipole layers between amorphous silica and largely crystalline hafnia", "design": {"dopant": "Pr", "codopant": "Dy", "share": 50}, "added_cations_1e14_per_cm2": {"Dy": 3.63, "Pr": 3.63}, "method": "Learned potentials made this structure. NEP89 quenched the two films, and PET-MAD relaxed them, and then, with every mass set to 25 u, melted the middle of the stack at 5000 K, held it at 3200 K for 4.5 ps, cooled it to 1400 K in 9 ps and then to 100 K, and relaxed it. r²SCAN in our DFT code at 500 eV (PAW, Γ point, dipole correction) then relaxed it for up to 12 steps, towards 0.12 eV/Å. Atoms tagged 0 stayed where the potentials put them, and those tagged 2 moved as one body. The undoped stacks' and crystalline oxides' values were calculated beforehand in our DFT code, with the same PAW files. A threshold shift is the vacuum step of a blank, which is the same stack with a layer of HfO₂, less this stack's. The learned potential is poor for open 4f shells, so it melted Y in place of Dy, and only the DFT relaxation tells the two apart. There Dy is trivalent, with its 4f electrons held in the core, so their levels are left out of the gap. The learned potential is poor for open 4f shells, so it melted La in place of Pr, and only the DFT relaxation tells the two apart. There Pr is trivalent, with its 4f electrons held in the core, so their levels are left out of the gap.", "check_against_measurements": "This method missed its check: for six elements, differences between mean shifts were 0.32 V off, where 0.25 was allowed and predicting no change gives 0.44. That supports a large change's direction, and not its size. The other quantities are unchecked. Measured with Dy alone, in other stacks: about −0.25 V from a 1 nm cap, of which an unknown share reached the interface (Van Elshocht et al., Journal of Vacuum Science and Technology B 27, 209, 2009). No measured shift was compared for Pr.", "limits": "There is no silicon channel, gate metal or fixed charge, and the layer was put at the interface by hand. The potentials have no explicit long-range electrostatics. PET-MAD's energies favour large dipoles more than r²SCAN's do, so it probably exaggerates differences between layers. The slab's free faces can set its gap. The melt's height is fixed by an assumed volume for each oxide, which the added thickness mostly repeats.", "note": "This is one small glass. Its step scatters from glass to glass by 0.6 to 1.2 V, depending on the layer, so only the mean of many is a prediction. A state's shares are as our DFT code divides it among the atoms, and another division would give other shares.", "caution": "Some of these results are doubtful; see the notes after them.", "zero_of_the_shifts": "The blank only adds HfO₂ to HfO₂, which should shift nothing, yet its vacuum step lies 0.26 ± 0.05 V from that of the stack with no layer, for an unknown cause. So the zero of these shifts is unsure by about that much, and those from the blank were mostly more negative than the measured ones.", "threshold_shift_of_all_cells_V": {"mean": -0.549, "standard_error": 0.068, "cells": 128, "mean_from_the_stack_with_no_layer": -0.284}, "r2SCAN": {"vacuum_step_hafnia_less_silica_eV": -0.978, "slab_gap_eV": 4.033, "highest_filled_state_shares": {"Si": 0.04, "O": 0.95, "Hf": 0.0, "Pr": 0.0, "Dy": 0.01}, "lowest_empty_state_shares": {"Si": 0.04, "O": 0.55, "Hf": 0.21, "Pr": 0.06, "Dy": 0.14}, "threshold_shift_V": -0.502, "largest_force_left_eV_per_angstrom": 0.106, "dopants": {"Dy": {"effective_coordination_number": 5.06, "oxygen_bond_angstrom": 2.255, "share_of_its_oxygens_on_Si": 0.43, "share_of_its_oxygens_on_Hf": 0.62}, "Pr": {"effective_coordination_number": 5.6, "oxygen_bond_angstrom": 2.435, "share_of_its_oxygens_on_Si": 0.43, "share_of_its_oxygens_on_Hf": 0.52}}, "Si_O_Si_bridges": 42, "oxygens_on_one_Si": 12, "O_O_bonds": 0}, "structure_from_the_learned_potentials": {"cell_angstrom": [10.5, 10.5, 29.0], "elements": "Si O Si O O O O O O Si O O Si O O O Si O O O Si O O O Si O O O O O Si O Si Si Si Si Si Si O O O O O Si Si O O O Si O O Si O Si Si O O Si O Si O O O O Si O O O O O Si O O Hf O O O O O O O O Hf Hf O Hf O O Hf O O O O O O O O O Hf Hf Hf Hf Hf Hf Hf O Hf O O O O O Hf Hf Hf Hf O O O Hf O O O Hf O O O Hf O O O O O Hf Hf O O O O Hf O Hf O O Pr O O O O Dy O O O Dy Pr Pr O Pr O Dy O O O Dy", "tags": "00101001100001000111111100000101000011100011011011010110011001000110111021122122111211212121211222121211122111121121221122221122221212211212122111111111111111111111", "positions_angstrom": [[4.132, 8.754, 5.779], [2.688, 8.373, 5.077], [8.866, 8.814, 10.989], [7.721, 10.191, 6.14], [8.376, 7.654, 9.91], [3.812, 10.216, 6.387], [1.936, 1.716, 5.897], [4.095, 2.806, 10.083], [7.486, 9.431, 11.505], [5.612, 3.394, 6.491], [0.353, 2.418, 7.987], [10.269, 0.332, 6.493], [8.254, 7.881, 8.314], [9.45, 2.556, 10.186], [8.756, 3.938, 7.749], [3.432, 5.638, 8.197], [9.342, 2.672, 8.58], [1.926, 1.698, 10.666], [2.417, 8.986, 11.774], [6.523, 2.162, 10.316], [6.112, 7.083, 14.025], [5.952, 4.727, 10.415], [8.191, 1.503, 12.236], [1.424, 6.389, 9.892], [0.407, 1.832, 6.449], [3.043, 1.366, 8.166], [9.001, 9.326, 8.297], [4.945, 4.82, 6.067], [0.233, 7.231, 5.398], [6.382, 8.787, 13.745], [9.237, 6.753, 5.837], [3.539, 7.983, 9.517], [8.638, 3.799, 6.122], [2.546, 6.866, 8.822], [3.883, 5.871, 6.642], [1.753, 7.31, 5.924], [3.621, 9.039, 10.724], [6.68, 1.942, 11.905], [4.987, 8.753, 11.567], [9.83, 2.774, 5.621], [2.514, 5.866, 5.747], [5.71, 3.415, 8.095], [0.167, 1.529, 12.364], [1.528, 2.483, 12.055], [7.04, 8.724, 5.921], [7.277, 6.384, 14.876], [9.831, 8.048, 12.018], [8.46, 1.379, 8.102], [5.556, 3.344, 9.681], [9.68, 10.292, 10.777], [4.424, 7.41, 6.667], [10.446, 4.52, 15.036], [5.634, 8.903, 5.117], [6.797, 4.971, 11.807], [9.47, 1.353, 11.279], [9.16, 6.843, 7.46], [8.917, 5.226, 5.409], [3.234, 1.468, 9.755], [10.367, 5.712, 13.916], [3.354, 1.25, 6.598], [6.888, 8.104, 7.442], [3.892, 0.062, 10.182], [7.098, 3.296, 5.825], [4.581, 2.198, 6.086], [8.854, 0.055, 7.252], [1.142, 3.988, 11.903], [6.435, 3.425, 12.607], [1.863, 7.658, 7.544], [8.352, 5.132, 11.605], [6.039, 6.16, 12.651], [6.126, 9.555, 12.314], [8.114, 7.74, 5.174], [9.307, 1.563, 23.869], [7.096, 1.45, 18.473], [8.215, 5.108, 20.286], [6.498, 1.561, 23.919], [9.308, 5.066, 23.866], [8.231, 8.538, 20.219], [1.568, 3.312, 22.107], [4.063, 8.562, 23.87], [10.177, 9.593, 14.976], [0.136, 5.024, 19.664], [1.674, 8.586, 18.628], [0.102, 10.31, 23.496], [7.255, 8.705, 16.52], [4.042, 3.409, 19.82], [4.058, 1.568, 23.865], [4.247, 4.166, 15.154], [7.936, 1.563, 22.396], [3.008, 10.238, 18.298], [4.099, 6.811, 21.91], [8.345, 10.34, 18.344], [9.314, 8.564, 23.869], [5.694, 6.868, 18.182], [2.921, 3.302, 18.143], [4.055, 5.066, 23.87], [6.497, 5.061, 23.92], [4.093, 3.319, 21.91], [2.963, 2.61, 15.172], [5.352, 6.812, 23.496], [6.972, 8.556, 18.526], [2.687, 5.064, 22.394], [9.577, 3.257, 19.754], [7.025, 5.183, 18.58], [4.253, 6.803, 19.761], [6.818, 3.313, 22.106], [0.105, 6.812, 23.491], [5.41, 1.799, 19.542], [5.429, 8.608, 19.961], [2.961, 1.563, 20.219], [0.281, 1.537, 20.053], [9.344, 3.311, 21.912], [9.647, 6.824, 19.773], [9.681, 10.314, 19.855], [7.935, 5.063, 22.395], [1.713, 1.525, 18.444], [9.347, 10.311, 21.912], [1.249, 5.063, 23.917], [8.252, 6.818, 18.255], [4.378, 10.369, 19.728], [1.248, 1.562, 23.923], [6.504, 8.564, 23.921], [6.822, 10.312, 22.104], [5.348, 3.313, 23.494], [7.277, 1.367, 16.36], [4.68, 1.512, 15.329], [6.823, 6.814, 22.109], [5.355, 10.311, 23.494], [1.571, 10.313, 22.107], [4.098, 10.309, 21.913], [0.489, 10.266, 18.163], [9.348, 6.814, 21.909], [0.176, 2.886, 18.001], [2.69, 8.564, 22.396], [2.684, 1.563, 22.396], [8.208, 1.52, 20.249], [2.968, 5.128, 20.283], [1.574, 6.814, 22.102], [0.297, 8.563, 20.123], [0.098, 3.311, 23.496], [5.741, 10.277, 18.068], [7.94, 8.563, 22.397], [1.255, 8.561, 23.919], [3.006, 6.828, 18.049], [6.432, 3.29, 15.156], [1.522, 4.198, 15.521], [5.428, 4.922, 19.768], [6.065, 4.494, 16.99], [9.899, 5.254, 16.416], [5.859, 10.214, 15.83], [9.604, 3.127, 14.857], [1.752, 1.451, 16.328], [5.84, 0.675, 12.551], [4.453, 5.917, 16.449], [9.149, 7.41, 15.803], [9.86, 1.135, 16.079], [0.36, 7.187, 17.988], [0.774, 9.689, 12.995], [2.939, 8.469, 20.229], [10.494, 5.774, 11.605], [7.988, 3.305, 18.394], [4.74, 7.25, 14.857], [2.449, 2.057, 13.32], [1.198, 4.974, 17.748]]}, "structure_after_r2SCAN": {"cell_angstrom": [10.5, 10.5, 29.0], "elements": "Si O Si O O O O O O Si O O Si O O O Si O O O Si O O O Si O O O O O Si O Si Si Si Si Si Si O O O O O Si Si O O O Si O O Si O Si Si O O Si O Si O O O O Si O O O O O Si O O Hf O O O O O O O O Hf Hf O Hf O O Hf O O O O O O O O O Hf Hf Hf Hf Hf Hf Hf O Hf O O O O O Hf Hf Hf Hf O O O Hf O O O Hf O O O Hf O O O O O Hf Hf O O O O Hf O Hf O O Pr O O O O Dy O O O Dy Pr Pr O Pr O Dy O O O Dy", "tags": "00101001100001000111111100000101000011100011011011010110011001000110111021122122111211212121211222121211122111121121221122221122221212211212122111111111111111111111", "positions_angstrom": [[4.132, 8.754, 5.779], [2.688, 8.373, 5.077], [8.865, 8.912, 10.884], [7.721, 10.191, 6.14], [8.437, 7.634, 9.899], [3.812, 10.216, 6.387], [1.936, 1.716, 5.897], [4.13, 2.757, 10.103], [7.433, 9.631, 11.078], [5.612, 3.394, 6.491], [0.353, 2.418, 7.987], [10.269, 0.332, 6.493], [8.254, 7.881, 8.314], [9.46, 2.595, 10.184], [8.756, 3.938, 7.749], [3.432, 5.638, 8.197], [9.342, 2.672, 8.58], [1.898, 1.734, 10.608], [2.46, 8.828, 11.779], [6.573, 2.158, 10.302], [6.226, 7.196, 13.848], [5.964, 4.722, 10.362], [8.252, 1.533, 12.257], [1.406, 6.428, 9.869], [0.407, 1.832, 6.449], [3.043, 1.366, 8.166], [9.001, 9.326, 8.297], [4.945, 4.82, 6.067], [0.233, 7.231, 5.398], [6.78, 8.772, 13.463], [9.237, 6.753, 5.837], [3.574, 7.961, 9.497], [8.638, 3.799, 6.122], [2.546, 6.866, 8.822], [3.883, 5.871, 6.642], [1.753, 7.31, 5.924], [3.643, 8.987, 10.731], [6.736, 1.959, 11.894], [5.026, 8.754, 11.563], [9.83, 2.774, 5.621], [2.514, 5.866, 5.747], [5.71, 3.415, 8.095], [0.246, 1.613, 12.388], [1.589, 2.587, 11.986], [7.04, 8.724, 5.921], [7.153, 6.385, 14.916], [9.721, 8.164, 12.022], [8.46, 1.379, 8.102], [5.573, 3.316, 9.675], [9.771, 10.37, 10.788], [4.424, 7.41, 6.667], [10.553, 4.648, 14.913], [5.634, 8.903, 5.117], [6.854, 4.972, 11.71], [9.538, 1.432, 11.301], [9.16, 6.843, 7.46], [8.917, 5.226, 5.409], [3.233, 1.45, 9.754], [10.362, 5.868, 13.817], [3.354, 1.25, 6.598], [6.888, 8.104, 7.442], [3.839, 0.031, 10.205], [7.098, 3.296, 5.825], [4.581, 2.198, 6.086], [8.854, 0.055, 7.252], [1.116, 4.062, 11.801], [6.5, 3.459, 12.555], [1.863, 7.658, 7.544], [8.409, 5.09, 11.493], [6.189, 6.212, 12.529], [6.237, 9.586, 12.142], [8.114, 7.74, 5.174], [9.688, 1.798, 23.592], [7.439, 1.71, 18.228], [8.591, 5.348, 20.016], [6.879, 1.796, 23.643], [9.689, 5.3, 23.59], [8.602, 8.795, 19.929], [1.949, 3.547, 21.831], [4.444, 8.796, 23.594], [10.382, 9.644, 14.886], [0.498, 5.255, 19.386], [2.031, 8.806, 18.343], [0.483, 10.545, 23.219], [7.516, 8.916, 16.254], [4.425, 3.663, 19.527], [4.439, 1.803, 23.588], [4.471, 4.474, 14.961], [8.316, 1.798, 22.12], [3.363, 10.466, 18.022], [4.48, 7.046, 21.634], [8.722, 10.611, 18.029], [9.695, 8.799, 23.593], [6.063, 7.08, 17.964], [3.247, 3.531, 17.869], [4.436, 5.3, 23.594], [6.878, 5.296, 23.644], [4.474, 3.554, 21.634], [3.251, 2.879, 14.968], [5.733, 7.047, 23.219], [7.313, 8.794, 18.263], [3.068, 5.298, 22.118], [9.946, 3.484, 19.486], [7.351, 5.395, 18.374], [4.606, 7.037, 19.506], [7.199, 3.547, 21.83], [0.486, 7.047, 23.215], [5.77, 2.04, 19.302], [5.79, 8.862, 19.687], [3.332, 1.812, 19.944], [0.646, 1.758, 19.806], [9.725, 3.546, 21.636], [10.012, 7.052, 19.48], [10.041, 10.539, 19.58], [8.316, 5.298, 22.119], [2.069, 1.765, 18.183], [9.728, 10.546, 21.635], [1.63, 5.298, 23.641], [8.587, 7.056, 17.98], [4.721, 10.614, 19.458], [1.629, 1.796, 23.647], [6.885, 8.799, 23.645], [7.202, 10.546, 21.827], [5.728, 3.548, 23.217], [7.599, 1.583, 16.109], [4.993, 1.822, 15.138], [7.204, 7.048, 21.833], [5.736, 10.546, 23.218], [1.952, 10.548, 21.831], [4.479, 10.544, 21.636], [0.836, 10.498, 17.903], [9.729, 7.049, 21.633], [0.512, 3.094, 17.752], [3.071, 8.798, 22.119], [3.065, 1.798, 22.12], [8.567, 1.734, 19.977], [3.328, 5.361, 19.994], [1.955, 7.049, 21.825], [0.668, 8.781, 19.844], [0.479, 3.546, 23.22], [6.089, 10.536, 17.808], [8.321, 8.798, 22.12], [1.636, 8.796, 23.642], [3.372, 7.073, 17.782], [6.771, 3.554, 15.055], [1.654, 4.343, 15.255], [5.813, 5.193, 19.64], [6.202, 4.521, 17.005], [10.105, 5.409, 16.31], [6.161, 10.504, 15.589], [9.649, 3.302, 14.752], [2.054, 1.66, 16.089], [5.916, 0.672, 12.531], [4.853, 6.188, 16.217], [9.328, 7.523, 15.589], [10.143, 1.238, 15.957], [0.707, 7.407, 17.7], [0.787, 9.753, 12.817], [3.3, 8.712, 19.952], [10.486, 5.848, 11.536], [8.352, 3.535, 18.145], [4.846, 7.569, 14.583], [2.654, 2.265, 13.149], [1.537, 5.195, 17.469]]}, "notes_on_the_results": {"known_limit": "Where our DFT code holds a lanthanide's 4f shell in the core, it uses pslibrary's PAW files with an added f projector. That projector was set by agreement with VASP, so a repeat in VASP isn't wholly independent. "}, "run_times": ["melt and quench of 2 cells with the learned potential PET-MAD, 64 runs (164 atoms): 3,172 to 6,674 s each on 4 vCPUs (AMD EPYC, Intel Xeon).", "r²SCAN relaxation in our DFT code, 128 runs (164 atoms): 151 to 1,107 s each on 16 vCPUs (AMD EPYC, Intel Xeon).", "HSE06 single point in our DFT code, 4 runs (164 atoms): 592 to 872 s each on 16 vCPUs (AMD EPYC, Intel Xeon)."]}